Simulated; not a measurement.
{"formula": "Cu4AuIn", "space_group": "F-43m", "property": "relaxed structure and formation energy", "method": {"name": "r²SCAN", "program": "dft", "known_error": "On alloys and other crystals with few anions or none in our tests, it missed measured formation enthalpies by 0.05 eV per atom and volumes by 1.5% on average. Its competing phases and elements may have used any of our builds. Put on one zero, their energies agreed within 0.13 meV per atom in nine of ten, but about one magnetic run in fifty ended in another state."}, "notes": ["A learned potential took the relaxation's first steps, and DFT finished it. No distortion of lower symmetry was looked for, except any that an order of spins or orbitals brings, so the crystal may be unstable against one.", "The values with spin–orbit coupling rest on a further run, with no atom moved. All the others leave it out.", "The hull is built from a list of measured and predicted phases of these elements, in the same method. Most of those were relaxed by a learned potential and then loosely by DFT, which in a few left the potential's cell as it was.", "In our tests the cohesive energies of 22 transition metals missed by 0.4 eV per atom on average, and a compound carries its elements' errors in proportion.", "The states at the Fermi level are averaged over about 0.1 eV.", "The formation energy is relative to fcc Cu, fcc Au and tetragonal In.", "Our list of phases has no other structure of this formula, so none was compared."], "structure": {"cell": {"a": 6.954}, "sites": [["Cu", "16e", 0.6251, 0.6251, 0.6251], ["Au", "4a", 0, 0, 0], ["In", "4c", 0.25, 0.25, 0.25]], "relaxed_in": "r²SCAN", "before_relaxation": {"source": "a calculated one from the Alexandria database", "space_group": "F-43m", "cell": {"a": 7.061}, "sites": [["Cu", "16e", 0.6251, 0.6251, 0.6251], ["Au", "4a", 0, 0, 0], ["In", "4c", 0.25, 0.25, 0.25]]}}, "values": {"formation_energy_eV_per_atom": -0.028, "energy_above_hull_meV_per_atom": 65, "cohesive_energy_eV_per_atom": 3.59, "band_gap_eV": 0.0, "states_at_fermi_level_per_eV_per_atom": 0.33, "unenhanced_sommerfeld_coefficient_mJ_per_K2_per_mol_of_atoms": 0.77, "density_g_per_cm3": 11.18, "volume_Å3_per_atom": 14.01, "magnetic_order": "none", "formation_energy_with_spin_orbit_eV_per_atom": -0.031, "band_gap_with_spin_orbit_eV": 0.0, "states_at_fermi_level_with_spin_orbit_per_eV_per_atom": 0.33, "dimensions_of_bonding": 3, "is_polar": false, "nearest_neighbours_Å": {"Cu–Cu": 2.46, "Cu–Au": 2.88, "Cu–In": 2.88}, "neighbours": {"Cu": "6 Cu at 2.46 Å, 3 Au at 2.88 Å and 3 In at 2.88 Å [icosahedron]", "Au": "12 Cu at 2.88 Å and 4 In at 3.01 Å", "In": "12 Cu at 2.88 Å and 4 Au at 3.01 Å"}, "lowest_mixture_of_other_formulas": [{"formula": "Cu", "share_of_atoms": 0.667}, {"formula": "AuIn", "space_group": "Cmcm", "share_of_atoms": 0.333, "formation_energy_eV_per_atom": -0.28, "structure_is_from": "our own calculations"}], "energy_above_that_mixture_meV_per_atom": 65}, "notes_on_the_results": {"notes": ["No lower state came from starting with parallel spins."]}, "run_times": {"relaxation_and_ground_state": ["The learned potential PET-MAD, first guess at the structure, which DFT may not use (6 atoms): 10 s on 4 vCPUs (AMD EPYC).", "r²SCAN single point, 5 runs (6 atoms): from 9 s (5×5×5 k-mesh, spin-polarised) to 14 s (7×7×7 k-mesh, spin-polarised, light settings) on 4 vCPUs (Intel Xeon), summing to 53 s.", "r²SCAN relaxation (6 atoms, 432 k-points, 4 steps): 8 s on 4 vCPUs (Intel Xeon).", "r²SCAN single point with band energies (6 atoms, 8×8×8 k-mesh, bands at 108 k-points): 23 s on 4 vCPUs (Intel Xeon).", "r²SCAN single point with density of states (6 atoms, 6×6×6 k-mesh, 12×12×12 k-mesh for the density of states): 13 s on 4 vCPUs (Intel Xeon).", "r²SCAN+SOC single point with density of states (6 atoms, 6×6×6 k-mesh, 12×12×12 k-mesh for the density of states): 27 s on 16 vCPUs (Intel Xeon).", "Together these used 14 vCPU-minutes."]}}